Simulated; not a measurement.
{"formula": "HoIr2", "space_group": "Fd-3m", "property": "relaxed structure and ground state", "method": {"name": "OFR2", "program": "VASP 6.6.1", "in_general": "The crystal is relaxed with density functional theory in VASP, a plane-wave PAW code, using OFR2, a meta-GGA functional that takes the density's Laplacian in place of the orbitals' kinetic energy, with spin. DFT starts from a learned potential's guess (PET-MAD or PET-OMat) where that lies near the starting structure, and from the starting structure too where the guess goes far. A few collinear magnetic orders are tried wherever a moment survives, and the relaxation keeps the starting symmetry unless such an order lowers it. All this is at 0 K, for perfectly ordered crystals, without zero-point energy, spin–orbit coupling, a Hubbard U or long-range dispersion forces. VASP gives the energies, forces and stresses, and our own optimiser moves the atoms and the cell, with the stress corrected for the finite cutoff. In our tests 14 of 17 magnets with up to four atoms gave a result, for 4 to 38 core-hours each, and most larger ones hadn't after three hours on 16 CPUs. Its stress missed its energy's slope by enough to move the volumes of elemental H, Mn and Fe by 4 to 5%, and its forces on Zr were noisy by up to 0.08 eV/Å. Two elements that it doesn't take here converged in it to energies that seem too low by over 0.1 eV per atom, and a compound could do the same.", "caveats": ["Holding 4f in the core can leave false steps in formation energy against La and Lu, which keep it in the valence. We haven't measured them in OFR2. A frozen 4f shell overstates the lanthanides' contraction. In our r²SCAN tests against measured cells, insulators' volumes were typically 2% too large with Pr or Nd and 1 to 2% too small with Dy to Tm, against 0.5% too large with Y, La or Lu.", "In our tests this functional took one or more elements, which it isn't run on, to energies that seem too low by over 0.1 eV per atom. A compound could do the same.", "Our PAW files hold the 4f electrons of Ho in the core, as those of a trivalent ion, so its 4f moments and levels are left out unless a method treats that shell by name."]}, "notes": ["Ho is calculated as trivalent, with its 4f electrons held in the core, so their moment and levels are left out.", "Holding 4f in the core can leave false steps in formation energy against La and Lu, which keep it in the valence. We haven't measured them in OFR2. A frozen 4f shell overstates the lanthanides' contraction. In our r²SCAN tests against measured cells, insulators' volumes were typically 2% too large with Pr or Nd and 1 to 2% too small with Dy to Tm, against 0.5% too large with Y, La or Lu."], "values": {"volume_Å3_per_atom": 17.42, "density_g_per_cm3": 17.45, "formation_energy_eV_per_atom": -0.866, "band_gap_eV": 0.0, "magnetic_order_without_4f_moments": "none"}, "structure": {"origin_choice": 2, "cell": {"a": 7.478}, "sites": [["Ho", "8a", 0.125, 0.125, 0.125], ["Ir", "16d", 0.5, 0.5, 0.5]], "relaxed_in": "OFR2", "starting_structure": "a measured one from the Crystallography Open Database", "before_relaxation": {"space_group": "Fd-3m", "origin_choice": 2, "cell": {"a": 7.503}, "sites": [["Ho", "8a", 0.125, 0.125, 0.125], ["Ir", "16d", 0.5, 0.5, 0.5]]}}, "measured": ["Measured at an unlisted temperature: a = 7.503 Å (Felcher and Koehler, Physical Review 131, 1518, 1963; COD 1523599). The relaxed volume is 1.0% smaller."], "notes_on_the_results": {"notes": ["Relaxed HoIr₂: space group Fd-3m, 6 atoms in the primitive cell, 17.42 Å³ per atom, 17.45 g/cm³", "Neighbours: Ho has 12 Ir at 3.10 Å and 4 Ho at 3.24 Å. Ir has 6 Ir at 2.64 Å and 6 Ho at 3.10 Å [icosahedron].", "Formation energy: −0.866 eV per atom, from hcp Ho (space group P6_3/mmc) and fcc Ir (space group Fm-3m).", "Magnetism: no moments. No lower state came from starting with parallel spins. Ho's 4f moment is left out, since its 4f electrons are held in the core.", "Band gap (OFR2): none, so it is a metal. The density of states at the Fermi level, averaged over about 0.1 eV, is 0.51 per eV per atom."]}, "run_times": {"this_calculation": ["VASP, OFR2 single point, 4 runs (6 atoms): from 86 s (6×6×6 k-mesh, light settings) to 2.7 min (6×6×6 k-mesh, spin-polarised, light settings) on 4 vCPUs (AMD EPYC), summing to 7.7 min.", "The learned potential PET-OMat, finite-difference Hessian to precondition DFT's relaxation (6 atoms): 8 s on 4 vCPUs (Intel Xeon).", "VASP, OFR2 relaxation (6 atoms, 6×6×6 k-mesh, 3 steps): 3.9 min on 4 vCPUs (AMD EPYC).", "VASP, OFR2 single point with band energies (6 atoms, 432 k-points, bands at 45 k-points): 3.6 min on 4 vCPUs (AMD EPYC).", "Together these used 62 vCPU-minutes."]}}